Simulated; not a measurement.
{"subject": "Diffusion of one As adatom on bare InAs(110)", "series": ["Adatoms on bare InAs(110), in which the adatom changes", "As adatoms on bare faces of compounds and semiconductors, in which the substrate changes"], "substrate": "The cell has In₃₀As₃₀ and one adatom, in 12.90 × 12.16 Å at 90°, and is 24.6 Å high. The slab was cut from the bulk crystal, with 5 atomic layers and a bare, relaxed back. The lowest 2 are held. Its lattice constants are r²SCAN+rVV10's. The clean slab was relaxed in each semilocal method, also from one random shake, which found nothing lower by over 0.02 eV.", "method": {"r²SCAN+rVV10": "Plane-wave PAW in the DFT code, with a cutoff of 450 eV (the middle of a smooth one), 2 × 2 k-points shifted off Γ, Gaussian smearing of 0.01 eV extrapolated to zero, and a dipole correction. Spin is collinear, with a free moment. Each site and saddle is converged to 0.03 eV/Å on DFT's own forces, and each saddle's DFT curvature along its path is negative or nearly zero, unless a doubt says otherwise. Forces had an SCF tolerance of 1e-6 eV an atom, which is looser than the default. Each energy had the default, and the program's search for lower electronic states.", "rev-vdW-DF2": "Converged in the same way in the same cell, with a cutoff of 420 eV. Its points began at r²SCAN+rVV10's, and it had no search of its own for other sites or paths.", "PBEsol": "Converged in the same way in the same cell, with a cutoff of 420 eV. r²SCAN+rVV10's points didn't give its barriers, so it had a search of its own, from those paths.", "HSE06+D3(BJ)": "Single points on r²SCAN+rVV10's structures, at 420 eV, with the search for lower electronic states. D3 has its published weights, under which its coefficients can jump along a path, so the barriers are HSE06's without it. Only each route's highest saddle was repeated.", "search": "The learned potential PET-MAD-S v1.6.0, corrected to this case's 102 r²SCAN+rVV10 points, proposed the structures. From 16 unlike places it found 5 sites and traced 10 paths between sites. Exchange with the surface's atoms isn't covered. Every energy here is DFT's, but which sites a saddle joins, and the stability of each point in other directions, rest on that corrected potential. Further rounds let routes stop at minima beneath the surface that lie above the lowest site, but DFT converged no lower route, so the sites and routes are the earlier rounds'.", "left_out": "The energies have no zero-point or thermal part, and no spin–orbit coupling. The cell is neutral, and the surface has no defects but those named."}, "known_errors": ["Against 87 measured barriers on flat faces, mostly of metals, r²SCAN+rVV10's median error is 26% (0.08 eV), more often too high than too low, which misses our mark of 20%. Between cases that share an adatom or a substrate and differ by over 0.1 eV, it has the right order in 169 of 186 pairs, with a mean error of 47% of the mean difference. The measurements have errors too, and those of different laboratories sometimes differ severalfold. Only 9 of them aren't on metals (Ge(001), Si(001), TiO2(110), graphene), and there the median error is 31% (0.09 eV), or 26% in PBEsol.", "Against 26 measured adsorption energies of metal atoms, nearly all on metals, r²SCAN+rVV10's median error is 26% (0.53 eV; always guessing the measured median gives 15%), and it binds too strongly in 21. That misses our mark of 10%.", "A harder search from other starts, begun on another potential, was made for 19 random cases of this sort (4 slower ones, on the less symmetric faces above all, had not ended, and may do worse). It changed 1 of 18 barriers by over 0.03 eV (+0.12 eV), and 3 more had a value in only one of the searches. Rearranged structures are only met by chance, and it met one over 0.1 eV below the usual search's lowest in 4 of those cases. In one its lowest site was 0.1 eV (3%) lower.", "Thicker or wider slabs of this sort weren't tried with an adatom."], "meanings": "An adsorption energy is from the clean slab and the free atom, and is negative where the atom binds. A barrier for hopping is the highest saddle on the lowest route that was found from the adatom's lowest site to a copy of it, less that site's energy. A structure counts as rearranged, and not as a site, if an atom of the slab has left its place, or if the adatom lies over 2 Å below where it would touch the slab from above (by covalent radii).", "doubts": ["Some of these results are doubtful; see the notes after them."], "energies_eV": {"adsorption energy": {"r²SCAN+rVV10": -1.947, "rev-vdW-DF2": -2.059, "PBEsol": -2.212, "HSE06+D3(BJ)": -1.969}}, "not_found": ["The barrier for hopping in the easiest direction isn't given, as the searches disagree on the route. r²SCAN+rVV10's has its top at 0.92 eV, and at 0.60 in PBEsol, whose own search found another at 0.31. Which of them is right wasn't settled.", "Nor is the barrier for hopping in any other direction."], "agreement_between_methods": ["The adsorption energy spans 0.265 eV among these 4 methods, or 13% of their mean size.", "They agree on the sign of each energy that more than one of them gives."], "sites_and_saddles_in_r²SCAN+rVV10": {"lowest site": {"nearest_neighbours_A": "1 As at 2.43, 1 In at 2.58", "height_over_the_clean_slab's_outermost_atom_A": 1.04, "most_displaced_atom_of_the_slab": "As, by 0.52 Å", "adatom's_Bader_charge_e": -0.27, "adatom's_Hirshfeld_moment_muB": 0.63, "cell's_moment_muB": 1.0, "highest_filled_and_lowest_empty_level_at_the_sampled_k_points_from_the_vacuum_eV": {"r²SCAN+rVV10": [-5.31, -4.29], "HSE06+D3(BJ)": [-5.48, -4.05]}, "atoms_around_the_adatom_A": "As 0.00 0.00 0.00; As -0.61 2.16 -0.94; In 2.09 0.25 -1.48; In -2.58 0.59 -1.70; As 1.97 -1.38 -3.52; As -0.20 -4.20 -1.03; As -2.34 -1.35 -3.42"}, "saddle of a hop, whose barrier isn't given": {"energy_over_the_lowest_site_eV": 0.916, "nearest_neighbours_A": "1 As at 2.67, 1 As at 2.73, 1 In at 2.78, 1 In at 3.02, 1 In at 3.13", "height_over_the_clean_slab's_outermost_atom_A": 0.06, "most_displaced_atom_of_the_slab": "In, by 0.58 Å", "adatom's_Bader_charge_e": -0.27, "adatom's_Hirshfeld_moment_muB": 0.31, "cell's_moment_muB": 1.0, "highest_filled_and_lowest_empty_level_at_the_sampled_k_points_from_the_vacuum_eV": {"r²SCAN+rVV10": [-4.47, -4.1], "HSE06+D3(BJ)": [-4.47, -3.91]}, "adatom's_rough_share_of_the_motion_along_the_path": 0.67, "atoms_around_the_adatom_A": "As 0.00 0.00 0.00; As -0.56 -2.60 -0.21; As 1.36 0.21 -2.36; In 1.72 2.16 -0.33; In -2.33 1.81 -0.66; In -0.73 -1.46 -2.68; As -0.49 3.59 -0.05; As -2.82 0.13 -2.61"}, "saddle of the hop in another direction, whose barrier isn't given": {"energy_over_the_lowest_site_eV": 1.043, "nearest_neighbours_A": "1 As at 2.38, 1 In at 2.96", "height_over_the_clean_slab's_outermost_atom_A": 1.32, "most_displaced_atom_of_the_slab": "As, by 0.48 Å", "adatom's_Bader_charge_e": -0.26, "adatom's_Hirshfeld_moment_muB": 0.68, "cell's_moment_muB": 1.0, "highest_filled_and_lowest_empty_level_at_the_sampled_k_points_from_the_vacuum_eV": {"r²SCAN+rVV10": [-4.65, -4.01], "HSE06+D3(BJ)": [-4.74, -3.81]}, "adatom's_rough_share_of_the_motion_along_the_path": 0.7, "atoms_around_the_adatom_A": "As 0.00 0.00 0.00; As 1.32 -0.88 -1.78; In -1.02 -2.05 -1.88; As -3.11 -0.64 -1.30; In 1.36 0.68 -3.88; In -0.80 3.86 -1.90; As -0.85 2.07 -3.78"}, "other site 1": {"energy_over_the_lowest_site_eV": 0.047, "nearest_neighbours_A": "1 As at 2.53, 2 In at 2.72", "height_over_the_clean_slab's_outermost_atom_A": 0.9, "most_displaced_atom_of_the_slab": "In, by 0.22 Å", "adatom's_Bader_charge_e": -0.3, "adatom's_Hirshfeld_moment_muB": 0.62, "cell's_moment_muB": 1.0, "highest_filled_and_lowest_empty_level_at_the_sampled_k_points_from_the_vacuum_eV": {"r²SCAN+rVV10": [-5.32, -4.43]}, "atoms_around_the_adatom_A": "As 0.00 0.00 0.00; As 0.00 2.36 -0.92; In -2.18 0.75 -1.44; In 2.18 0.75 -1.44; As 0.00 -3.90 -0.90; As 2.14 -1.08 -3.32; As -2.15 -1.08 -3.32; In 0.00 -2.62 -3.23"}, "other site 2": {"energy_over_the_lowest_site_eV": 0.385, "nearest_neighbours_A": "1 As at 2.43, 1 In at 2.56", "height_over_the_clean_slab's_outermost_atom_A": 0.0, "most_displaced_atom_of_the_slab": "In, by 0.68 Å", "adatom's_Bader_charge_e": -0.21, "adatom's_Hirshfeld_moment_muB": 0.67, "cell's_moment_muB": 1.0, "highest_filled_and_lowest_empty_level_at_the_sampled_k_points_from_the_vacuum_eV": {"r²SCAN+rVV10": [-5.13, -3.96]}, "atoms_around_the_adatom_A": "As 0.00 0.00 0.00; As 0.00 -0.01 -2.43; In 0.00 2.56 -0.16; As -2.19 -2.67 0.00; As 2.19 -2.67 0.00; In -2.21 -1.46 -2.38; In 2.21 -1.47 -2.38; In 0.00 -3.90 -0.71"}}, "in_the_other_searches": {"PBEsol": {"lowest site": {"nearest_neighbours_A": "1 As at 2.43, 1 In at 2.59, 1 In at 2.93", "size_of_the_adatom's_moment_muB": 0.48}, "saddle of the easiest hop": {"nearest_neighbours_A": "1 As at 2.45, 1 In at 2.78", "size_of_the_adatom's_moment_muB": 0.7}}}, "clean_surface": {"band_edges_on_a_Γ_centred_2x2_mesh_from_the_vacuum_eV": {"r²SCAN+rVV10": [-5.1, -4.14], "HSE06+D3(BJ)": [-5.23, -3.97]}, "the_same_at_the_k_points_of_the_adatom's_runs,_which_can_miss_the_edges": {"r²SCAN+rVV10": [-5.4, -3.71], "HSE06+D3(BJ)": [-5.54, -3.54]}}, "free_atom": {"moment_muB": {"r²SCAN+rVV10": 3.0, "rev-vdW-DF2": 3.0, "PBEsol": 3.0, "HSE06+D3(BJ)": 3.0}}, "notes_on_the_results": {"doubts": ["At the saddle of a hop an atom far from the adatom has moved by 0.4 Å, so its energy probably depends on the cell's size."]}, "run_times": ["r²SCAN+rVV10 relaxation of a clean slab (60 atoms): 108 s on 16 vCPUs (AMD EPYC).", "search for sites and paths on the learned potential PET-MAD-S v1.6.0 (61 atoms): 548 s on 8 vCPUs (Intel Xeon).", "r²SCAN+rVV10 single points that steer the search in the DFT code, 22 runs (61 atoms): 113 to 884 s each on 16 vCPUs (AMD EPYC, AMD EPYC 9755, Intel Xeon, Intel Xeon 6975P-C, Intel Xeon Platinum 8488C).", "search for sites and paths on the learned potential PET-MAD-S v1.6.0, corrected to the DFT points so far, 2 runs (61 atoms): 282 to 429 s each on 16 vCPUs (AMD EPYC).", "search for sites and paths on the learned potential PET-MAD-S v1.6.0, corrected to the DFT points so far, 14 runs (61 atoms): 194 to 1,005 s each on 8 vCPUs (AMD EPYC, Intel Xeon).", "r²SCAN+rVV10 points that settle a minimum, and its search for lower states, in the DFT code, 3 runs (61 atoms): 273 to 789 s each on 16 vCPUs (AMD EPYC, Intel Xeon, Intel Xeon 6975P-C).", "r²SCAN+rVV10 points that settle a saddle, and its search for lower states, in the DFT code, 6 runs (61 atoms): 406 to 5,483 s each on 16 vCPUs (AMD EPYC, AMD EPYC 9755, Intel Xeon).", "r²SCAN+rVV10 single point of a clean slab, with the search for lower states, in the DFT code (60 atoms): 151 s on 16 vCPUs (AMD EPYC).", "r²SCAN+rVV10 states of a free atom in the DFT code (1 atoms): 143 s on 8 vCPUs (Intel Xeon).", "r²SCAN+rVV10 single point of a clean slab, for its band edges, in the DFT code (60 atoms): 16 s on one H200.", "r²SCAN+rVV10 single points for the adatom's vibrations in the DFT code, 3 runs (61 atoms): 416 to 839 s each on 16 vCPUs (Intel Xeon).", "rev-vdW-DF2 relaxation of a clean slab, 2 runs (60 atoms): 60 to 90 s each on 16 vCPUs (AMD EPYC).", "rev-vdW-DF2 single point of a clean slab, with the search for lower states, in the DFT code (60 atoms): 99 s on 16 vCPUs (AMD EPYC).", "rev-vdW-DF2 states of a free atom in the DFT code (1 atoms): 49 s on 8 vCPUs (AMD EPYC).", "rev-vdW-DF2 points that settle a minimum, and its search for lower states, in the DFT code, 2 runs (61 atoms): 523 to 565 s each on 16 vCPUs (Intel Xeon).", "rev-vdW-DF2 points that settle a saddle, and its search for lower states, in the DFT code, 2 runs (61 atoms): 340 to 951 s each on 16 vCPUs (AMD EPYC, Intel Xeon).", "PBEsol relaxation of a clean slab, 2 runs (60 atoms): 11 to 75 s each on 16 vCPUs (AMD EPYC).", "PBEsol single point of a clean slab, with the search for lower states, in the DFT code (60 atoms): 97 s on 16 vCPUs (AMD EPYC).", "PBEsol states of a free atom in the DFT code (1 atoms): 19 s on 8 vCPUs (AMD EPYC).", "PBEsol points that settle a minimum, and its search for lower states, in the DFT code, 4 runs (61 atoms): 159 to 579 s each on 16 vCPUs (AMD EPYC, Intel Xeon).", "PBEsol points that settle a saddle, and its search for lower states, in the DFT code, 8 runs (61 atoms): 218 to 1,726 s each on 16 vCPUs (AMD EPYC, Intel Xeon).", "PBEsol single points that steer the search in the DFT code, 14 runs (61 atoms): 50 to 388 s each on 16 vCPUs (AMD EPYC, AMD EPYC 9755, Intel Xeon).", "HSE06+D3(BJ) single point of a clean slab, with the search for lower states, in the DFT code (60 atoms): 39 s on one H200.", "HSE06+D3(BJ) states of a free atom in the DFT code (1 atoms): 36 s on 8 vCPUs (AMD EPYC).", "HSE06+D3(BJ) single point of a clean slab, for its band edges, in the DFT code (60 atoms): 11 s on one H200.", "HSE06+D3(BJ) single points, with the search for lower states, in the DFT code (61 atoms): 112 s on one H100."]}